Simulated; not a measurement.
{"material": "amorphous Ga₀.₇Al₀.₃O₀.₉₁N₀.₃₉ on GaN", "family": "amorphous insulators on GaN and silicon carbide", "design": {"channel": "GaN", "host": "Ga", "guest": "Al", "share": 0.3, "nitrogen": 0.3}, "what": "one periodic stack of amorphous Ga₀.₇Al₀.₃O₀.₉₁N₀.₃₉ and GaN(0001), with two interfaces", "formula": "Al18Ga162H18N146O60", "method": "Quenched from the melt with the learned potential PET-MAD, and partly relaxed in r²SCAN with the channel's inner planes held. The barriers use this stack's line-up, HSE06 edges for the channel, and dielectric-dependent PBE0 edges for the vibrating glass. The channel is two mirrored halves, whose backs are capped with hydrogen and face each other across a gap.", "check_against_measurements": {"summary": "Barriers for holes were compared with 18 photoemission values from three groups, mostly of simple oxides on GaN. A change of insulator within one group's values was 0.63 eV off, against 1.03 eV for predicting no change, but among the metal oxides alone it was hardly better than predicting no change. Barriers for electrons failed the same check (1.6 eV off, no better than no change), and oxynitrides, the interface's own dipole and the other properties are unchecked.", "properties": {"barrier for holes": {"bar": "missed, with an error in a change of 0.63 eV, where 0.5 was allowed and predicting no change gives 1.03", "least_change_taken_as_resolved": "0.65 eV"}}, "failed": {"barrier for electrons": "an error in a change of 1.63 eV, against a bar of 0.50 and 1.60 for predicting no change"}}, "known_limit": "Against 12 measured cases on GaN and SiC, ten of this method's conduction edges were within about 0.8 eV, as often high as low. MgO's was about 3 eV too low, and that of an oxide of Al and Ti 1.5 eV too high. So a change in the barrier for electrons between insulators was no better than predicting none.", "caveats": ["By our own rule, a cell is partly crystallised if its cations' strongest Bragg peak is over half a perfect crystal's. Glassy ones have 0.15 to 0.4 of it, and some lie between.", "The hybrid's gaps of these glasses can miss those of real films by about 2 eV either way. Silica's is 9.9 eV against a measured 8.9 (Afanas'ev and Stesmans, 2000), and MgO's barriers on GaN are 2.3 eV for holes and 0.1 for electrons, against a measured 1.2 and 2.8 (Supardan and colleagues, 2019)."], "against_photoemission": "This very pair wasn't compared. In the check's Ga₂O₃ on GaN, the insulator's conduction edge over the channel's valence edge is 0.38 eV below one group's measured value, and the barrier for holes is within 0.1 eV of one group's measured value. Nitrogen moves the valence edge, and this design may miss by another amount.", "quench_ps": 13.8, "partly_crystallised": false, "strongest_bragg_peak_of_the_cations": 0.334, "barriers_ev": {"electrons": 1.095, "holes": -0.218}, "r2scan_gap_at_one_k_point_ev": 0.764, "largest_force_left_ev_angstrom": 0.089, "structure_from_learned_potential": {"lattice_angstrom": [[9.567, 5.524, 0.0], [-9.567, 5.524, 0.0], [0.0, 0.0, 48.316]], "sites_fractional": [["Ga", 0.0065, 0.5052, 0.5819], ["Ga", 0.1672, 0.8379, 0.5805], ["Ga", 0.9973, 0.0026, 0.5847], ["Ga", 0.167, 0.3363, 0.5837], ["Ga", 0.3353, 0.6668, 0.5799], ["Ga", 0.3286, 0.1658, 0.5809], ["Ga", 0.5017, 0.4963, 0.5777], ["Ga", 0.6663, 0.8317, 0.5795], ["Ga", 0.5031, 0.0039, 0.5779], ["Ga", 0.667, 0.3319, 0.5776], ["Ga", 0.832, 0.6653, 0.5825], ["Ga", 0.8398, 0.1744, 0.58], ["N", 0.1698, 0.6714, 0.5673], ["N", 0.3335, 0.0027, 0.5666], ["N", 0.1624, 0.1671, 0.5688], ["N", 0.3341, 0.4986, 0.5677], ["N", 0.5011, 0.8342, 0.5673], ["N", 0.4975, 0.3277, 0.5661], ["N", 0.6681, 0.6659, 0.5669], ["N", 0.834, 0.0026, 0.5686], ["N", 0.6723, 0.1687, 0.566], ["N", 0.8363, 0.5018, 0.5679], ["N", 0.9965, 0.8356, 0.5689], ["N", 0.006, 0.3395, 0.5675], ["Ga", 0.1667, 0.6672, 0.527], ["Ga", 0.3326, 0.0004, 0.5266], ["Ga", 0.1654, 0.1666, 0.528], ["Ga", 0.3322, 0.499, 0.527], ["Ga", 0.4999, 0.8329, 0.5266], ["Ga", 0.4989, 0.3317, 0.526], ["Ga", 0.6678, 0.6667, 0.5266], ["Ga", 0.8346, 0.0007, 0.5275], ["Ga", 0.6679, 0.1668, 0.526], ["Ga", 0.8349, 0.5014, 0.5272], ["Ga", 0.9992, 0.8341, 0.5279], ["Ga", 0.0016, 0.3347, 0.5273], ["N", 0.0, 0.5, 0.5137], ["N", 0.1667, 0.8333, 0.5137], ["N", 0.0, 0.0, 0.5137], ["N", 0.1667, 0.3333, 0.5137], ["N", 0.3333, 0.6667, 0.5137], ["N", 0.3333, 0.1667, 0.5137], ["N", 0.5, 0.5, 0.5137], ["N", 0.6667, 0.8333, 0.5137], ["N", 0.5, 0.0, 0.5137], ["N", 0.6667, 0.3333, 0.5137], ["N", 0.8333, 0.6667, 0.5137], ["N", 0.8333, 0.1667, 0.5137], ["Ga", 0.0, 0.5, 0.4732], ["Ga", 0.1667, 0.8333, 0.4732], ["Ga", 0.0, 0.0, 0.4732], ["Ga", 0.1667, 0.3333, 0.4732], ["Ga", 0.3333, 0.6667, 0.4732], ["Ga", 0.3333, 0.1667, 0.4732], ["Ga", 0.5, 0.5, 0.4732], ["Ga", 0.6667, 0.8333, 0.4732], ["Ga", 0.5, 0.0, 0.4732], ["Ga", 0.6667, 0.3333, 0.4732], ["Ga", 0.8333, 0.6667, 0.4732], ["Ga", 0.8333, 0.1667, 0.4732], ["N", 0.1667, 0.6667, 0.46], ["N", 0.3333, 1.0, 0.46], ["N", 0.1667, 0.1667, 0.46], ["N", 0.3333, 0.5, 0.46], ["N", 0.5, 0.8333, 0.46], ["N", 0.5, 0.3333, 0.46], ["N", 0.6667, 0.6667, 0.46], ["N", 0.8333, 1.0, 0.46], ["N", 0.6667, 0.1667, 0.46], ["N", 0.8333, 0.5, 0.46], ["N", 0.0, 0.8333, 0.46], ["N", 1.0, 0.3333, 0.46], ["Ga", 0.1667, 0.6667, 0.4195], ["Ga", 0.3333, 1.0, 0.4195], ["Ga", 0.1667, 0.1667, 0.4195], ["Ga", 0.3333, 0.5, 0.4195], ["Ga", 0.5, 0.8333, 0.4195], ["Ga", 0.5, 0.3333, 0.4195], ["Ga", 0.6667, 0.6667, 0.4195], ["Ga", 0.8333, 1.0, 0.4195], ["Ga", 0.6667, 0.1667, 0.4195], ["Ga", 0.8333, 0.5, 0.4195], ["Ga", 0.0, 0.8333, 0.4195], ["Ga", 1.0, 0.3333, 0.4195], ["N", 0.0, 0.5, 0.4062], ["N", 0.1667, 0.8333, 0.4062], ["N", 0.0, 0.0, 0.4062], ["N", 0.1667, 0.3333, 0.4062], ["N", 0.3333, 0.6667, 0.4062], ["N", 0.3333, 0.1667, 0.4062], ["N", 0.5, 0.5, 0.4062], ["N", 0.6667, 0.8333, 0.4062], ["N", 0.5, 0.0, 0.4062], ["N", 0.6667, 0.3333, 0.4062], ["N", 0.8333, 0.6667, 0.4062], ["N", 0.8333, 0.1667, 0.4062], ["Ga", 0.0, 0.5, 0.3657], ["Ga", 0.1667, 0.8333, 0.3657], ["Ga", 0.0, 0.0, 0.3657], ["Ga", 0.1667, 0.3333, 0.3657], ["Ga", 0.3333, 0.6667, 0.3657], ["Ga", 0.3333, 0.1667, 0.3657], ["Ga", 0.5, 0.5, 0.3657], ["Ga", 0.6667, 0.8333, 0.3657], ["Ga", 0.5, 0.0, 0.3657], ["Ga", 0.6667, 0.3333, 0.3657], ["Ga", 0.8333, 0.6667, 0.3657], ["Ga", 0.8333, 0.1667, 0.3657], ["N", 0.1667, 0.6667, 0.3524], ["N", 0.3333, 1.0, 0.3524], ["N", 0.1667, 0.1667, 0.3524], ["N", 0.3333, 0.5, 0.3524], ["N", 0.5, 0.8333, 0.3524], ["N", 0.5, 0.3333, 0.3524], ["N", 0.6667, 0.6667, 0.3524], ["N", 0.8333, 1.0, 0.3524], ["N", 0.6667, 0.1667, 0.3524], ["N", 0.8333, 0.5, 0.3524], ["N", 0.0, 0.8333, 0.3524], ["N", 1.0, 0.3333, 0.3524], ["H", 0.3333, 1.0, 0.3313], ["H", 0.1667, 0.1667, 0.3313], ["H", 0.3333, 0.5, 0.3313], ["H", 0.5, 0.8333, 0.3313], ["H", 0.6667, 0.6667, 0.3313], ["H", 0.6667, 0.1667, 0.3313], ["H", 0.8333, 0.5, 0.3313], ["H", 0.0, 0.8333, 0.3313], ["H", 1.0, 0.3333, 0.3313], ["Ga", 0.0037, 0.5006, 0.0008], ["Ga", 0.1707, 0.8369, 0.0012], ["Ga", 0.0038, 0.0005, 0.9992], ["Ga", 0.1662, 0.331, 0.9999], ["Ga", 0.3336, 0.6634, 0.0006], ["Ga", 0.3347, 0.1655, 0.9998], ["Ga", 0.5054, 0.4954, 0.9991], ["Ga", 0.6689, 0.8255, 0.0009], ["Ga", 0.5032, 0.9975, 0.0014], ["Ga", 0.6677, 0.3279, 0.0003], ["Ga", 0.8369, 0.6646, 0.0023], ["Ga", 0.8347, 0.1642, 0.0022], ["N", 0.1701, 0.6684, 0.0136], ["N", 0.3375, 0.9993, 0.0136], ["N", 0.167, 0.1663, 0.0134], ["N", 0.337, 0.4966, 0.0118], ["N", 0.502, 0.8283, 0.0132], ["N", 0.5029, 0.3306, 0.0134], ["N", 0.6683, 0.6606, 0.0139], ["N", 0.8344, 0.9948, 0.0128], ["N", 0.6684, 0.1639, 0.0142], ["N", 0.8344, 0.4954, 0.0131], ["N", 0.002, 0.8348, 0.0138], ["N", 0.0013, 0.3337, 0.0139], ["Ga", 0.1673, 0.6672, 0.0541], ["Ga", 0.334, 0.0003, 0.054], ["Ga", 0.1668, 0.1667, 0.0537], ["Ga", 0.334, 0.4991, 0.0533], ["Ga", 0.5002, 0.8326, 0.0539], ["Ga", 0.5001, 0.3329, 0.0537], ["Ga", 0.6664, 0.6654, 0.0542], ["Ga", 0.8339, 0.9989, 0.0538], ["Ga", 0.6667, 0.1666, 0.0544], ["Ga", 0.8333, 0.4989, 0.0539], ["Ga", 0.0005, 0.8344, 0.0541], ["Ga", 0.0007, 0.3339, 0.0541], ["N", 0.0, 0.5, 0.067], ["N", 0.1667, 0.8333, 0.067], ["N", 0.0, 0.0, 0.067], ["N", 0.1667, 0.3333, 0.067], ["N", 0.3333, 0.6667, 0.067], ["N", 0.3333, 0.1667, 0.067], ["N", 0.5, 0.5, 0.067], ["N", 0.6667, 0.8333, 0.067], ["N", 0.5, 0.0, 0.067], ["N", 0.6667, 0.3333, 0.067], ["N", 0.8333, 0.6667, 0.067], ["N", 0.8333, 0.1667, 0.067], ["Ga", 0.0, 0.5, 0.1075], ["Ga", 0.1667, 0.8333, 0.1075], ["Ga", 0.0, 0.0, 0.1075], ["Ga", 0.1667, 0.3333, 0.1075], ["Ga", 0.3333, 0.6667, 0.1075], ["Ga", 0.3333, 0.1667, 0.1075], ["Ga", 0.5, 0.5, 0.1075], ["Ga", 0.6667, 0.8333, 0.1075], ["Ga", 0.5, 0.0, 0.1075], ["Ga", 0.6667, 0.3333, 0.1075], ["Ga", 0.8333, 0.6667, 0.1075], ["Ga", 0.8333, 0.1667, 0.1075], ["N", 0.1667, 0.6667, 0.1208], ["N", 0.3333, 1.0, 0.1208], ["N", 0.1667, 0.1667, 0.1208], ["N", 0.3333, 0.5, 0.1208], ["N", 0.5, 0.8333, 0.1208], ["N", 0.5, 0.3333, 0.1208], ["N", 0.6667, 0.6667, 0.1208], ["N", 0.8333, 1.0, 0.1208], ["N", 0.6667, 0.1667, 0.1208], ["N", 0.8333, 0.5, 0.1208], ["N", 0.0, 0.8333, 0.1208], ["N", 1.0, 0.3333, 0.1208], ["Ga", 0.1667, 0.6667, 0.1613], ["Ga", 0.3333, 1.0, 0.1613], ["Ga", 0.1667, 0.1667, 0.1613], ["Ga", 0.3333, 0.5, 0.1613], ["Ga", 0.5, 0.8333, 0.1613], ["Ga", 0.5, 0.3333, 0.1613], ["Ga", 0.6667, 0.6667, 0.1613], ["Ga", 0.8333, 1.0, 0.1613], ["Ga", 0.6667, 0.1667, 0.1613], ["Ga", 0.8333, 0.5, 0.1613], ["Ga", 0.0, 0.8333, 0.1613], ["Ga", 1.0, 0.3333, 0.1613], ["N", 0.0, 0.5, 0.1745], ["N", 0.1667, 0.8333, 0.1745], ["N", 0.0, 0.0, 0.1745], ["N", 0.1667, 0.3333, 0.1745], ["N", 0.3333, 0.6667, 0.1745], ["N", 0.3333, 0.1667, 0.1745], ["N", 0.5, 0.5, 0.1745], ["N", 0.6667, 0.8333, 0.1745], ["N", 0.5, 0.0, 0.1745], ["N", 0.6667, 0.3333, 0.1745], ["N", 0.8333, 0.6667, 0.1745], ["N", 0.8333, 0.1667, 0.1745], ["Ga", 0.0, 0.5, 0.215], ["Ga", 0.1667, 0.8333, 0.215], ["Ga", 0.0, 0.0, 0.215], ["Ga", 0.1667, 0.3333, 0.215], ["Ga", 0.3333, 0.6667, 0.215], ["Ga", 0.3333, 0.1667, 0.215], ["Ga", 0.5, 0.5, 0.215], ["Ga", 0.6667, 0.8333, 0.215], ["Ga", 0.5, 0.0, 0.215], ["Ga", 0.6667, 0.3333, 0.215], ["Ga", 0.8333, 0.6667, 0.215], ["Ga", 0.8333, 0.1667, 0.215], ["N", 0.1667, 0.6667, 0.2283], ["N", 0.3333, 1.0, 0.2283], ["N", 0.1667, 0.1667, 0.2283], ["N", 0.3333, 0.5, 0.2283], ["N", 0.5, 0.8333, 0.2283], ["N", 0.5, 0.3333, 0.2283], ["N", 0.6667, 0.6667, 0.2283], ["N", 0.8333, 1.0, 0.2283], ["N", 0.6667, 0.1667, 0.2283], ["N", 0.8333, 0.5, 0.2283], ["N", 0.0, 0.8333, 0.2283], ["N", 1.0, 0.3333, 0.2283], ["H", 0.3333, 1.0, 0.2494], ["H", 0.1667, 0.1667, 0.2494], ["H", 0.3333, 0.5, 0.2494], ["H", 0.5, 0.8333, 0.2494], ["H", 0.6667, 0.6667, 0.2494], ["H", 0.6667, 0.1667, 0.2494], ["H", 0.8333, 0.5, 0.2494], ["H", 0.0, 0.8333, 0.2494], ["H", 1.0, 0.3333, 0.2494], ["O", 0.9819, 0.4754, 0.7589], ["O", 0.1477, 0.7121, 0.8186], ["Ga", 0.4843, 0.8312, 0.8822], ["Ga", 0.7712, 0.3873, 0.6974], ["O", 0.7047, 0.2169, 0.7715], ["Al", 0.2732, 0.6413, 0.6968], ["O", 0.645, 0.7779, 0.9627], ["Ga", 0.6514, 0.6496, 0.6358], ["O", 0.1783, 0.4887, 0.6688], ["O", 0.0708, 0.7913, 0.7501], ["Ga", 0.7695, 0.7279, 0.7987], ["O", 0.5212, 0.4773, 0.6157], ["Ga", 0.9874, 0.9006, 0.7545], ["Ga", 0.7999, 0.9605, 0.6408], ["O", 0.6722, 0.725, 0.8282], ["N", 0.3287, 0.1685, 0.6218], ["O", 0.538, 0.9874, 0.9637], ["Al", 0.5004, 0.6527, 0.8367], ["O", 0.1572, 0.2328, 0.7313], ["O", 0.6427, 0.9773, 0.866], ["O", 0.3094, 0.3723, 0.7722], ["N", 0.4765, 0.4032, 0.7216], ["O", 0.0331, 0.5458, 0.9627], ["N", 0.4705, 0.7847, 0.7028], ["Ga", 0.9504, 0.2106, 0.8281], ["Ga", 0.2581, 0.9818, 0.7495], ["Al", 0.0097, 0.6845, 0.9497], ["Al", 0.9956, 0.7075, 0.8284], ["Ga", 0.4798, 0.4246, 0.7912], ["Al", 0.8077, 0.0244, 0.7798], ["O", 0.3259, 0.6549, 0.6185], ["Ga", 0.6945, 0.6539, 0.9444], ["Ga", 0.1737, 0.8252, 0.6902], ["Ga", 0.6808, 0.1705, 0.6371], ["N", 0.8195, 0.8689, 0.7694], ["Ga", 0.7813, 0.1048, 0.8889], ["N", 0.2791, 0.0203, 0.7101], ["Ga", 0.6307, 0.0849, 0.7409], ["Al", 0.5347, 0.1417, 0.7871], ["Ga", 0.7945, 0.3978, 0.838], ["N", 0.1553, 0.0503, 0.7713], ["N", 0.137, 0.4749, 0.9073], ["N", 0.7028, 0.7168, 0.7173], ["N", 0.8131, 0.3574, 0.6609], ["N", 0.8928, 0.3353, 0.8173], ["Ga", 0.4971, 0.3071, 0.9466], ["Ga", 0.3076, 0.1925, 0.8935], ["O", 0.8045, 0.4532, 0.8807], ["O", 0.7901, 0.0345, 0.8156], ["N", 0.2228, 0.2372, 0.6762], ["Al", 0.7727, 0.1252, 0.6905], ["Ga", 0.6108, 0.9661, 0.8273], ["N", 0.1648, 0.3357, 0.6241], ["Al", 0.3486, 0.0124, 0.6307], ["Ga", 0.8435, 0.5, 0.6353], ["Al", 0.8923, 0.3311, 0.7791], ["N", 0.4852, 0.5627, 0.6622], ["O", 0.0251, 0.0343, 0.96], ["O", 0.6893, 0.187, 0.9087], ["O", 0.1278, 0.3364, 0.9619], ["Al", 0.1712, 0.1792, 0.6378], ["O", 0.4989, 0.2859, 0.9083], ["Ga", 0.867, 0.6354, 0.8902], ["Ga", 0.1579, 0.0974, 0.7053], ["O", 0.5687, 0.8837, 0.9155], ["Al", 0.3219, 0.3957, 0.7362], ["O", 0.2608, 0.4898, 0.7166], ["O", 0.5468, 0.4873, 0.9607], ["N", 0.6485, 0.1883, 0.7074], ["O", 0.189, 0.4022, 0.8607], ["Ga", 0.1182, 0.0138, 0.8112], ["Ga", 0.1326, 0.3327, 0.6938], ["Ga", 0.1844, 0.6907, 0.6339], ["O", 0.8463, 0.1972, 0.6187], ["O", 0.44, 0.0445, 0.6631], ["N", 0.1103, 0.1895, 0.8152], ["O", 0.6691, 0.8115, 0.6176], ["N", 0.2958, 0.7838, 0.8729], ["N", 0.3363, 0.1669, 0.9616], ["Ga", 0.4326, 0.1573, 0.8358], ["O", 0.8375, 0.1599, 0.9638], ["Ga", 0.1861, 0.02, 0.9446], ["Al", 0.1326, 0.2123, 0.7729], ["N", 0.8236, 0.5399, 0.7201], ["Ga", 0.3129, 0.5081, 0.6407], ["Ga", 0.317, 0.8452, 0.8289], ["O", 0.9261, 0.1599, 0.9146], ["Al", 0.5021, 0.3199, 0.6307], ["O", 0.4432, 0.0446, 0.7577], ["N", 0.6805, 0.0208, 0.6594], ["O", 0.6342, 0.9483, 0.7648], ["Ga", 0.9964, 0.3541, 0.6427], ["Ga", 0.0038, 0.834, 0.6371], ["Al", 0.0809, 0.2974, 0.8912], ["O", 0.6407, 0.5602, 0.7746], ["O", 0.6566, 0.3241, 0.6171], ["O", 0.934, 0.2024, 0.8664], ["O", 0.952, 0.2335, 0.6803], ["N", 0.1787, 0.8537, 0.6201], ["N", 0.2782, 0.7662, 0.6673], ["O", 0.6108, 0.2595, 0.8543], ["O", 0.964, 0.8306, 0.811], ["O", 0.1819, 0.2308, 0.9079], ["Ga", 0.1625, 0.8266, 0.8877], ["Ga", 0.1667, 0.5085, 0.9436], ["O", 0.8516, 0.6682, 0.9636], ["Ga", 0.6612, 0.5403, 0.7338], ["O", 0.6533, 0.2942, 0.9615], ["O", 0.4461, 0.649, 0.8722], ["O", 0.8266, 0.5639, 0.8244], ["N", 0.4846, 0.0281, 0.8184], ["Al", 0.6464, 0.3016, 0.8893], ["N", 0.0173, 0.5205, 0.6218], ["Ga", 0.249, 0.5801, 0.8778], ["Ga", 0.5746, 0.7075, 0.6897], ["O", 0.5074, 0.0351, 0.6154], ["O", 0.5226, 0.3123, 0.6675], ["N", 0.0087, 0.7984, 0.6746], ["O", 0.0261, 0.7062, 0.9147], ["O", 0.4194, 0.479, 0.8227], ["O", 0.7622, 0.0337, 0.7208], ["O", 0.2237, 0.0008, 0.9069], ["O", 0.7591, 0.81, 0.6671], ["Al", 0.9947, 0.1709, 0.9469], ["O", 0.953, 0.1968, 0.7721], ["O", 0.7313, 0.647, 0.9091], ["O", 0.1444, 0.6691, 0.7139], ["Ga", 0.681, 0.1516, 0.9464], ["O", 0.4589, 0.7815, 0.8254], ["O", 0.4845, 0.2628, 0.8007], ["O", 0.3538, 0.2481, 0.8576], ["Al", 0.8708, 0.8014, 0.6947], ["Al", 0.0023, 0.6097, 0.7379], ["Ga", 0.6945, 0.8571, 0.7383], ["Ga", 0.4795, 0.8932, 0.6709], ["Ga", 0.4668, 0.15, 0.6945], ["O", 0.3346, 0.6636, 0.9611], ["O", 0.1458, 0.8474, 0.9628], ["O", 0.0028, 0.7527, 0.8649], ["N", 0.9939, 0.0069, 0.6271], ["Ga", 0.4278, 0.3927, 0.6839], ["N", 0.8261, 0.6572, 0.6236], ["Ga", 0.2603, 0.3245, 0.8371], ["O", 0.9809, 0.9521, 0.7163], ["O", 0.2445, 0.9984, 0.8343], ["Ga", 0.5056, 0.8137, 0.9484]]}, "structure_after_r2scan": {"lattice_angstrom": [[9.567, 5.524, 0.0], [-9.567, 5.524, 0.0], [0.0, 0.0, 48.316]], "sites_fractional": [["Ga", 0.0025, 0.5037, 0.582], ["Ga", 0.1639, 0.8367, 0.5807], ["Ga", 0.9926, 0.0004, 0.5849], ["Ga", 0.1632, 0.3347, 0.5836], ["Ga", 0.3313, 0.6653, 0.5801], ["Ga", 0.3252, 0.1645, 0.5811], ["Ga", 0.4986, 0.4956, 0.5779], ["Ga", 0.6629, 0.8307, 0.5797], ["Ga", 0.4995, 0.0027, 0.5784], ["Ga", 0.663, 0.3303, 0.578], ["Ga", 0.8275, 0.6633, 0.5824], ["Ga", 0.8358, 0.1735, 0.5805], ["N", 0.1664, 0.67, 0.5673], ["N", 0.3304, 0.0016, 0.5666], ["N", 0.1586, 0.1651, 0.5687], ["N", 0.3311, 0.4978, 0.5677], ["N", 0.4975, 0.833, 0.5674], ["N", 0.4943, 0.327, 0.5661], ["N", 0.6647, 0.665, 0.5668], ["N", 0.8304, 0.0017, 0.5686], ["N", 0.6684, 0.1673, 0.5662], ["N", 0.8323, 0.4999, 0.5678], ["N", 0.9932, 0.8341, 0.5689], ["N", 0.0022, 0.3381, 0.5676], ["Ga", 0.1663, 0.6672, 0.5272], ["Ga", 0.3324, 0.0004, 0.5268], ["Ga", 0.1649, 0.1663, 0.5281], ["Ga", 0.332, 0.4989, 0.5272], ["Ga", 0.4996, 0.8329, 0.5269], ["Ga", 0.4986, 0.3316, 0.5263], ["Ga", 0.6674, 0.6666, 0.5267], ["Ga", 0.8342, 0.0007, 0.5278], ["Ga", 0.6676, 0.1668, 0.5263], ["Ga", 0.8343, 0.501, 0.5274], ["Ga", 0.9988, 0.834, 0.5281], ["Ga", 0.0011, 0.3346, 0.5275], ["N", 0.0, 0.5, 0.5137], ["N", 0.1667, 0.8333, 0.5137], ["N", 0.0, 0.0, 0.5137], ["N", 0.1667, 0.3333, 0.5137], ["N", 0.3333, 0.6667, 0.5137], ["N", 0.3333, 0.1667, 0.5137], ["N", 0.5, 0.5, 0.5137], ["N", 0.6667, 0.8333, 0.5137], ["N", 0.5, 0.0, 0.5137], ["N", 0.6667, 0.3333, 0.5137], ["N", 0.8333, 0.6667, 0.5137], ["N", 0.8333, 0.1667, 0.5137], ["Ga", 0.0, 0.5, 0.4732], ["Ga", 0.1667, 0.8333, 0.4732], ["Ga", 0.0, 0.0, 0.4732], ["Ga", 0.1667, 0.3333, 0.4732], ["Ga", 0.3333, 0.6667, 0.4732], ["Ga", 0.3333, 0.1667, 0.4732], ["Ga", 0.5, 0.5, 0.4732], ["Ga", 0.6667, 0.8333, 0.4732], ["Ga", 0.5, 0.0, 0.4732], ["Ga", 0.6667, 0.3333, 0.4732], ["Ga", 0.8333, 0.6667, 0.4732], ["Ga", 0.8333, 0.1667, 0.4732], ["N", 0.1667, 0.6667, 0.46], ["N", 0.3333, 1.0, 0.46], ["N", 0.1667, 0.1667, 0.46], ["N", 0.3333, 0.5, 0.46], ["N", 0.5, 0.8333, 0.46], ["N", 0.5, 0.3333, 0.46], ["N", 0.6667, 0.6667, 0.46], ["N", 0.8333, 1.0, 0.46], ["N", 0.6667, 0.1667, 0.46], ["N", 0.8333, 0.5, 0.46], ["N", 0.0, 0.8333, 0.46], ["N", 1.0, 0.3333, 0.46], ["Ga", 0.1667, 0.6667, 0.4195], ["Ga", 0.3333, 1.0, 0.4195], ["Ga", 0.1667, 0.1667, 0.4195], ["Ga", 0.3333, 0.5, 0.4195], ["Ga", 0.5, 0.8333, 0.4195], ["Ga", 0.5, 0.3333, 0.4195], ["Ga", 0.6667, 0.6667, 0.4195], ["Ga", 0.8333, 1.0, 0.4195], ["Ga", 0.6667, 0.1667, 0.4195], ["Ga", 0.8333, 0.5, 0.4195], ["Ga", 0.0, 0.8333, 0.4195], ["Ga", 1.0, 0.3333, 0.4195], ["N", 0.0, 0.5, 0.4062], ["N", 0.1667, 0.8333, 0.4062], ["N", 0.0, 0.0, 0.4062], ["N", 0.1667, 0.3333, 0.4062], ["N", 0.3333, 0.6667, 0.4062], ["N", 0.3333, 0.1667, 0.4062], ["N", 0.5, 0.5, 0.4062], ["N", 0.6667, 0.8333, 0.4062], ["N", 0.5, 0.0, 0.4062], ["N", 0.6667, 0.3333, 0.4062], ["N", 0.8333, 0.6667, 0.4062], ["N", 0.8333, 0.1667, 0.4062], ["Ga", 0.0, 0.5, 0.3657], ["Ga", 0.1667, 0.8333, 0.3657], ["Ga", 0.0, 0.0, 0.3657], ["Ga", 0.1667, 0.3333, 0.3657], ["Ga", 0.3333, 0.6667, 0.3657], ["Ga", 0.3333, 0.1667, 0.3657], ["Ga", 0.5, 0.5, 0.3657], ["Ga", 0.6667, 0.8333, 0.3657], ["Ga", 0.5, 0.0, 0.3657], ["Ga", 0.6667, 0.3333, 0.3657], ["Ga", 0.8333, 0.6667, 0.3657], ["Ga", 0.8333, 0.1667, 0.3657], ["N", 0.1667, 0.6667, 0.3524], ["N", 0.3333, 1.0, 0.3524], ["N", 0.1667, 0.1667, 0.3524], ["N", 0.3333, 0.5, 0.3524], ["N", 0.5, 0.8333, 0.3524], ["N", 0.5, 0.3333, 0.3524], ["N", 0.6667, 0.6667, 0.3524], ["N", 0.8333, 1.0, 0.3524], ["N", 0.6667, 0.1667, 0.3524], ["N", 0.8333, 0.5, 0.3524], ["N", 0.0, 0.8333, 0.3524], ["N", 1.0, 0.3333, 0.3524], ["H", 0.3333, 1.0, 0.3313], ["H", 0.1667, 0.1667, 0.3313], ["H", 0.3333, 0.5, 0.3313], ["H", 0.5, 0.8333, 0.3313], ["H", 0.6667, 0.6667, 0.3313], ["H", 0.6667, 0.1667, 0.3313], ["H", 0.8333, 0.5, 0.3313], ["H", 0.0, 0.8333, 0.3313], ["H", 1.0, 0.3333, 0.3313], ["Ga", 0.0034, 0.5026, 0.0006], ["Ga", 0.171, 0.8382, 0.001], ["Ga", 0.0037, 0.0037, 0.9984], ["Ga", 0.1665, 0.3336, 0.9993], ["Ga", 0.3344, 0.6663, 0.9999], ["Ga", 0.3346, 0.1676, 0.9996], ["Ga", 0.5056, 0.4978, 0.999], ["Ga", 0.6691, 0.8285, 0.0004], ["Ga", 0.5053, 0.0009, 0.0006], ["Ga", 0.6685, 0.3304, 0.0], ["Ga", 0.8372, 0.6675, 0.0019], ["Ga", 0.8368, 0.1675, 0.0013], ["N", 0.1708, 0.6703, 0.0136], ["N", 0.3385, 0.001, 0.0134], ["N", 0.167, 0.1686, 0.0133], ["N", 0.3374, 0.4994, 0.0117], ["N", 0.5024, 0.831, 0.013], ["N", 0.5035, 0.3329, 0.0134], ["N", 0.6688, 0.6635, 0.0138], ["N", 0.835, 0.9972, 0.0126], ["N", 0.6699, 0.1667, 0.014], ["N", 0.8347, 0.4982, 0.0131], ["N", 0.0028, 0.8379, 0.0135], ["N", 0.0027, 0.3369, 0.0139], ["Ga", 0.1675, 0.6674, 0.0539], ["Ga", 0.3342, 0.0004, 0.0537], ["Ga", 0.1665, 0.167, 0.0534], ["Ga", 0.3339, 0.4995, 0.053], ["Ga", 0.5001, 0.833, 0.0536], ["Ga", 0.5003, 0.3332, 0.0536], ["Ga", 0.6664, 0.6659, 0.054], ["Ga", 0.8341, 0.9994, 0.0535], ["Ga", 0.667, 0.1669, 0.0541], ["Ga", 0.8332, 0.4991, 0.0538], ["Ga", 0.0005, 0.8349, 0.0538], ["Ga", 0.0007, 0.3341, 0.0539], ["N", 0.0, 0.5, 0.067], ["N", 0.1667, 0.8333, 0.067], ["N", 0.0, 0.0, 0.067], ["N", 0.1667, 0.3333, 0.067], ["N", 0.3333, 0.6667, 0.067], ["N", 0.3333, 0.1667, 0.067], ["N", 0.5, 0.5, 0.067], ["N", 0.6667, 0.8333, 0.067], ["N", 0.5, 0.0, 0.067], ["N", 0.6667, 0.3333, 0.067], ["N", 0.8333, 0.6667, 0.067], ["N", 0.8333, 0.1667, 0.067], ["Ga", 0.0, 0.5, 0.1075], ["Ga", 0.1667, 0.8333, 0.1075], ["Ga", 0.0, 0.0, 0.1075], ["Ga", 0.1667, 0.3333, 0.1075], ["Ga", 0.3333, 0.6667, 0.1075], ["Ga", 0.3333, 0.1667, 0.1075], ["Ga", 0.5, 0.5, 0.1075], ["Ga", 0.6667, 0.8333, 0.1075], ["Ga", 0.5, 0.0, 0.1075], ["Ga", 0.6667, 0.3333, 0.1075], ["Ga", 0.8333, 0.6667, 0.1075], ["Ga", 0.8333, 0.1667, 0.1075], ["N", 0.1667, 0.6667, 0.1208], ["N", 0.3333, 1.0, 0.1208], ["N", 0.1667, 0.1667, 0.1208], ["N", 0.3333, 0.5, 0.1208], ["N", 0.5, 0.8333, 0.1208], ["N", 0.5, 0.3333, 0.1208], ["N", 0.6667, 0.6667, 0.1208], ["N", 0.8333, 1.0, 0.1208], ["N", 0.6667, 0.1667, 0.1208], ["N", 0.8333, 0.5, 0.1208], ["N", 0.0, 0.8333, 0.1208], ["N", 1.0, 0.3333, 0.1208], ["Ga", 0.1667, 0.6667, 0.1613], ["Ga", 0.3333, 1.0, 0.1613], ["Ga", 0.1667, 0.1667, 0.1613], ["Ga", 0.3333, 0.5, 0.1613], ["Ga", 0.5, 0.8333, 0.1613], ["Ga", 0.5, 0.3333, 0.1613], ["Ga", 0.6667, 0.6667, 0.1613], ["Ga", 0.8333, 1.0, 0.1613], ["Ga", 0.6667, 0.1667, 0.1613], ["Ga", 0.8333, 0.5, 0.1613], ["Ga", 0.0, 0.8333, 0.1613], ["Ga", 1.0, 0.3333, 0.1613], ["N", 0.0, 0.5, 0.1745], ["N", 0.1667, 0.8333, 0.1745], ["N", 0.0, 0.0, 0.1745], ["N", 0.1667, 0.3333, 0.1745], ["N", 0.3333, 0.6667, 0.1745], ["N", 0.3333, 0.1667, 0.1745], ["N", 0.5, 0.5, 0.1745], ["N", 0.6667, 0.8333, 0.1745], ["N", 0.5, 0.0, 0.1745], ["N", 0.6667, 0.3333, 0.1745], ["N", 0.8333, 0.6667, 0.1745], ["N", 0.8333, 0.1667, 0.1745], ["Ga", 0.0, 0.5, 0.215], ["Ga", 0.1667, 0.8333, 0.215], ["Ga", 0.0, 0.0, 0.215], ["Ga", 0.1667, 0.3333, 0.215], ["Ga", 0.3333, 0.6667, 0.215], ["Ga", 0.3333, 0.1667, 0.215], ["Ga", 0.5, 0.5, 0.215], ["Ga", 0.6667, 0.8333, 0.215], ["Ga", 0.5, 0.0, 0.215], ["Ga", 0.6667, 0.3333, 0.215], ["Ga", 0.8333, 0.6667, 0.215], ["Ga", 0.8333, 0.1667, 0.215], ["N", 0.1667, 0.6667, 0.2283], ["N", 0.3333, 1.0, 0.2283], ["N", 0.1667, 0.1667, 0.2283], ["N", 0.3333, 0.5, 0.2283], ["N", 0.5, 0.8333, 0.2283], ["N", 0.5, 0.3333, 0.2283], ["N", 0.6667, 0.6667, 0.2283], ["N", 0.8333, 1.0, 0.2283], ["N", 0.6667, 0.1667, 0.2283], ["N", 0.8333, 0.5, 0.2283], ["N", 0.0, 0.8333, 0.2283], ["N", 1.0, 0.3333, 0.2283], ["H", 0.3333, 1.0, 0.2494], ["H", 0.1667, 0.1667, 0.2494], ["H", 0.3333, 0.5, 0.2494], ["H", 0.5, 0.8333, 0.2494], ["H", 0.6667, 0.6667, 0.2494], ["H", 0.6667, 0.1667, 0.2494], ["H", 0.8333, 0.5, 0.2494], ["H", 0.0, 0.8333, 0.2494], ["H", 1.0, 0.3333, 0.2494], ["O", 0.9527, 0.4702, 0.7578], ["O", 0.1296, 0.7143, 0.8185], ["Ga", 0.47, 0.8319, 0.8815], ["Ga", 0.7558, 0.3895, 0.6968], ["O", 0.6854, 0.2198, 0.7723], ["Al", 0.2629, 0.6389, 0.6979], ["O", 0.6431, 0.7811, 0.9624], ["Ga", 0.6446, 0.648, 0.6364], ["O", 0.164, 0.4823, 0.6685], ["O", 0.0536, 0.7895, 0.75], ["Ga", 0.7517, 0.7335, 0.7976], ["O", 0.5165, 0.4765, 0.6158], ["Ga", 0.9684, 0.8994, 0.7539], ["Ga", 0.7904, 0.9529, 0.6423], ["O", 0.6524, 0.7206, 0.8273], ["N", 0.3229, 0.1675, 0.6218], ["O", 0.5424, 0.9931, 0.9631], ["Al", 0.4821, 0.6517, 0.8361], ["O", 0.1403, 0.2278, 0.73], ["O", 0.6242, 0.979, 0.8649], ["O", 0.2905, 0.3681, 0.7721], ["N", 0.4606, 0.3925, 0.7217], ["O", 0.0303, 0.5486, 0.9628], ["N", 0.4622, 0.7843, 0.7041], ["Ga", 0.9311, 0.2045, 0.8277], ["Ga", 0.24, 0.9801, 0.7496], ["Al", 0.0063, 0.6855, 0.9492], ["Al", 0.9765, 0.7076, 0.8285], ["Ga", 0.4609, 0.4239, 0.7917], ["Al", 0.7891, 0.0234, 0.7791], ["O", 0.3171, 0.6515, 0.6184], ["Ga", 0.6904, 0.6558, 0.9445], ["Ga", 0.1637, 0.8214, 0.6905], ["Ga", 0.6754, 0.1701, 0.6379], ["N", 0.7997, 0.8684, 0.7682], ["Ga", 0.7622, 0.0984, 0.8887], ["N", 0.2644, 0.0154, 0.7099], ["Ga", 0.6164, 0.0903, 0.7416], ["Al", 0.514, 0.1428, 0.7876], ["Ga", 0.7813, 0.3956, 0.8388], ["N", 0.1359, 0.0482, 0.771], ["N", 0.1226, 0.4773, 0.9074], ["N", 0.6825, 0.7123, 0.7178], ["N", 0.8046, 0.357, 0.661], ["N", 0.8791, 0.3345, 0.8177], ["Ga", 0.496, 0.3085, 0.9468], ["Ga", 0.2896, 0.1975, 0.8953], ["O", 0.7923, 0.4508, 0.8817], ["O", 0.7712, 0.0307, 0.8149], ["N", 0.2101, 0.2313, 0.6758], ["Al", 0.7621, 0.1243, 0.6914], ["Ga", 0.5916, 0.9657, 0.8261], ["N", 0.1578, 0.3327, 0.6235], ["Al", 0.3432, 0.0118, 0.6313], ["Ga", 0.8394, 0.5018, 0.6357], ["Al", 0.8729, 0.3306, 0.7797], ["N", 0.4716, 0.5572, 0.6622], ["O", 0.027, 0.0369, 0.9593], ["O", 0.672, 0.184, 0.9086], ["O", 0.133, 0.3426, 0.9615], ["Al", 0.1628, 0.1767, 0.6378], ["O", 0.4852, 0.2906, 0.9086], ["Ga", 0.8569, 0.6345, 0.8902], ["Ga", 0.1398, 0.0884, 0.7047], ["O", 0.5646, 0.8801, 0.9141], ["Al", 0.3063, 0.388, 0.7361], ["O", 0.2516, 0.487, 0.7162], ["O", 0.5447, 0.489, 0.9609], ["N", 0.638, 0.1912, 0.7076], ["O", 0.1701, 0.4001, 0.8612], ["Ga", 0.1008, 0.0115, 0.8112], ["Ga", 0.1199, 0.3266, 0.694], ["Ga", 0.1775, 0.6889, 0.6346], ["O", 0.839, 0.1991, 0.6187], ["O", 0.4311, 0.0433, 0.6638], ["N", 0.0928, 0.1875, 0.8151], ["O", 0.6626, 0.8092, 0.6177], ["N", 0.2817, 0.7847, 0.8726], ["N", 0.3344, 0.168, 0.9615], ["Ga", 0.4134, 0.1563, 0.8369], ["O", 0.8445, 0.1684, 0.9635], ["Ga", 0.1846, 0.0177, 0.945], ["Al", 0.1138, 0.21, 0.7736], ["N", 0.8114, 0.5545, 0.7169], ["Ga", 0.3011, 0.5041, 0.641], ["Ga", 0.3003, 0.8438, 0.829], ["O", 0.9074, 0.1658, 0.915], ["Al", 0.4965, 0.3199, 0.6312], ["O", 0.4264, 0.0489, 0.7577], ["N", 0.6721, 0.0173, 0.66], ["O", 0.6148, 0.9499, 0.7649], ["Ga", 0.9889, 0.3539, 0.6434], ["Ga", 0.9962, 0.8307, 0.6373], ["Al", 0.0581, 0.2988, 0.8909], ["O", 0.6222, 0.5574, 0.7745], ["O", 0.6487, 0.3217, 0.6171], ["O", 0.9164, 0.1948, 0.8662], ["O", 0.9402, 0.2301, 0.6802], ["N", 0.174, 0.8524, 0.6202], ["N", 0.2715, 0.7623, 0.668], ["O", 0.5929, 0.2593, 0.8547], ["O", 0.9446, 0.8293, 0.8108], ["O", 0.1538, 0.2262, 0.9109], ["Ga", 0.1506, 0.831, 0.8867], ["Ga", 0.1635, 0.5117, 0.9434], ["O", 0.8493, 0.6709, 0.9633], ["Ga", 0.6422, 0.5379, 0.7342], ["O", 0.6538, 0.2983, 0.9613], ["O", 0.4297, 0.6487, 0.8717], ["O", 0.8104, 0.5607, 0.8259], ["N", 0.4639, 0.0272, 0.8184], ["Al", 0.6312, 0.3011, 0.8896], ["N", 0.011, 0.5193, 0.6217], ["Ga", 0.2346, 0.5809, 0.8778], ["Ga", 0.5595, 0.7008, 0.6897], ["O", 0.5012, 0.0338, 0.6157], ["O", 0.5161, 0.3137, 0.6678], ["N", 0.9963, 0.7849, 0.6742], ["O", 0.0181, 0.7092, 0.9143], ["O", 0.3973, 0.4772, 0.8226], ["O", 0.7508, 0.0354, 0.7217], ["O", 0.212, 0.0053, 0.9068], ["O", 0.7452, 0.794, 0.6669], ["Al", 0.0142, 0.1794, 0.9427], ["O", 0.9357, 0.197, 0.7721], ["O", 0.7231, 0.6504, 0.909], ["O", 0.1313, 0.6647, 0.7143], ["Ga", 0.6906, 0.1603, 0.946], ["O", 0.4405, 0.7799, 0.8246], ["O", 0.4618, 0.2612, 0.8017], ["O", 0.3317, 0.2485, 0.8594], ["Al", 0.8534, 0.7738, 0.6961], ["Al", 0.986, 0.6105, 0.7373], ["Ga", 0.6696, 0.8544, 0.7373], ["Ga", 0.4714, 0.893, 0.6722], ["Ga", 0.4537, 0.1489, 0.6953], ["O", 0.334, 0.6689, 0.9605], ["O", 0.1453, 0.8465, 0.9626], ["O", 0.9881, 0.7566, 0.865], ["N", 0.9856, 0.0031, 0.6269], ["Ga", 0.4131, 0.3866, 0.684], ["N", 0.8195, 0.6558, 0.623], ["Ga", 0.2403, 0.3219, 0.8374], ["O", 0.9641, 0.9388, 0.7151], ["O", 0.2253, 1.0, 0.8355], ["Ga", 0.5063, 0.8196, 0.9477]]}, "definitions": "The barrier for holes is the channel's valence edge less the insulator's, and that for electrons is the insulator's conduction edge less the channel's. By our own rule, the glass's valence edge passes over one filled level for every 20 anions, which in oxides usually puts it 0.2 to 0.7 eV under the highest, and with nitrogen can put it further. Its conduction edge passes over up to as many empty levels that are spread over fewer than ten atoms.", "run_times": ["r²SCAN and HSE06 on the channel's crystal (4 atoms): 11 s on 16 vCPUs (Intel Xeon).", "melt, quench and vibrations of the glass with PET-MAD, 6 runs (129 atoms): 3,050 to 4,004 s each on 4 vCPUs (AMD EPYC).", "r²SCAN relaxation of the glass in the DFT code, 6 runs (129 atoms): 147 to 541 s each on 16 vCPUs (AMD EPYC, Intel Xeon).", "levels of the glass in the DFT code, once with HSE06 and twice with dielectric-dependent PBE0, 6 runs (129 atoms): 323 to 1,130 s each on 16 vCPUs (AMD EPYC, Intel Xeon).", "melt and quench of the insulator on the channel with PET-MAD, 10 runs (314 atoms): 800 to 1,915 s each on 16 vCPUs (AMD EPYC, Intel Xeon).", "r²SCAN relaxation of the stack in the DFT code, 10 runs (404 atoms): 433 to 1,512 s each on 16 vCPUs (Intel Xeon)."]}